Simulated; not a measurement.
{"formula": "CsGaS2", "space_group": "C2/c", "property": "refractive index and optical absorption", "method": {"name": "r²SCAN+rVV10 by independent particles, moved to HSE06's gap, without excitons, local fields, phonons or spin–orbit coupling", "program": "dft", "known_error": "In our tests on 54 crystals with direct gaps over 1.2 eV, it missed the refractive index measured below the gap by 3% on average, while Abbe numbers were about a quarter too high, and absorption near the edge was often only half the measured."}, "notes": ["The remaining notes are on the crystal's structure and ground state.", "A real form can lie above another if it is made at high pressure or temperature. DFT can also misrank two forms, as r²SCAN puts rutile above anatase, and hcp Co above bcc.", "The gap in r²SCAN+rVV10 is typically 20 to 30% too narrow, by our tests."], "structure": {"cell": {"a": 7.338, "b": 12.148, "c": 5.9, "beta": 113.45}, "sites": [["Cs", "4e", 0, 0.1443, 0.25], ["Ga", "4e", 0, 0.5033, 0.25], ["S", "8f", 0.1829, 0.3983, 0.0956]], "relaxed_in": "r²SCAN+rVV10", "starting_structure": "a measured one from the Crystallography Open Database"}, "values": {"refractive_index_at_long_wavelengths": 1.99, "electronic_permittivity": 3.96, "refractive_index_at_589_nm": 2.05, "refractive_index_at_589_nm_by_polarisation": {"perpendicular to the bc plane": 2.01, "along b": 2.01, "along c": 2.13}, "birefringence_at_long_wavelengths": 0.109, "birefringence_at_589_nm": 0.119, "abbe_number": 24, "onset_of_direct_absorption_at_1_per_μm_eV": 4.61, "onset_above_band_gap_eV": 0.2, "onset_of_direct_absorption_at_10_per_μm_eV": 5.0, "direct_absorption_at_589_nm_per_μm": 0, "efficiency_of_an_ideal_solar_cell_0.5_μm_thick_by_direct_absorption_percent": 0.0}, "ground_state": {"method": "r²SCAN+rVV10", "program": "dft", "energy_above_hull_meV_per_atom": 26, "magnetic_order": "none"}, "notes_on_the_results": {"notes": ["Every transition is moved up by 0.63 eV, which makes the least direct gap 4.43 eV, as in HSE06. That is also its band gap, to within 0.02 eV.", "The transition across r²SCAN+rVV10's least direct gap, at Γ, is forbidden or nearly so: its Kane energy 2|p|²/m is under 0.01 eV. The first transition at that point whose mean Kane energy is 1 eV or more lies 0.17 eV higher.", "Some polarisation reaches 1 per μm at 4.59 eV, and at 4.74 eV all of them do, a spread of 0.15 eV. The first polarisation lies perpendicular to the bc plane and the last at 9° from c, 83° apart.", "Up to 11 eV, the mean ε₂, smoothed, has a peak of 7.7 at 7.1 eV.", "The onsets share the error of HSE06's gap. In our tests on crystals other than halides to which it gave 4 to 6 eV, HSE06 missed 14 measured band gaps by 0.4 eV on average, nearly always too narrow, and 28 edges of absorption by as much, either way.", "The remaining notes are on the crystal's structure and ground state.", "The crystal lies 26 meV per atom above another structure of this formula, one from OQMD in space group C2/c too but with its atoms arranged differently."]}, "run_times": {"this_property": ["HSE06 single point with band energies (8 atoms, 24 k-points, bands at 8 k-points): 14 s on 16 vCPUs (Intel Xeon).", "r²SCAN+rVV10 single point with independent-particle optics, 2 runs (8 atoms, 80 k-points): 22 s (1 k-point for the optics, 21 empty bands) and 4.0 min (43 empty bands) on 4 vCPUs (AMD EPYC).", "Together these used 21 vCPU-minutes."]}}